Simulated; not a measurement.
{"formula": "Ba4CoI2O12", "space_group": "R-3m", "property": "altermagnetism and spin splitting", "method": {"name": "r²SCAN", "program": "dft", "known_error": "Its classing of a given order agreed with a second analysis for all 137 antiferromagnets in our tests, so it is as sure as the calculated order and structure."}, "notes": ["These values belong to the calculated collinear order, which may well not be the real one, and another order would have others.", "The values leave out spin–orbit coupling.", "The remaining notes are on the crystal's structure and ground state.", "r²SCAN can choose the wrong magnetic order, or give one to a crystal that really has none."], "caution": "The crystal's structure or ground state is in some doubt; see the notes after the results.", "structure": {"cell": {"a": 5.737, "c": 28.272}, "sites": [["Ba", "6c", 0, 0, 0.1336], ["Ba", "6c", 0, 0, 0.2906], ["Co", "3a", 0, 0, 0], ["I", "6c", 0, 0, 0.417], ["O", "18h", 0.1572, 0.8428, 0.6236], ["O", "18h", 0.1578, 0.8422, 0.4521]], "relaxed_in": "r²SCAN", "starting_structure": "a calculated one from the Open Quantum Materials Database"}, "values": {"is_altermagnet": false, "largest_spin_moment_within_a_sphere_μB": 2.56}, "ground_state": {"method": "r²SCAN", "program": "dft", "energy_above_hull_meV_per_atom": 48, "magnetic_order": "antiferromagnetic"}, "notes_on_the_results": {"notes": ["In the calculated order, spins are opposed in 2/3 of the Co–Co pairs at 5.74 Å. The real crystal's pattern can be another.", "It isn't an altermagnet, since a translation takes one spin's atoms to the other's, which makes the two spins' bands the same at every k-point. None of the orders that were searched is one.", "The remaining notes are on the crystal's structure and ground state.", "Without a U, the gap in r²SCAN of a compound with moments on an open d shell can be several times too narrow."]}}